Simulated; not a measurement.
{"film": "amorphous In–Ga–Zn oxide (In:Ga:Zn = 1:3:6)", "defect": "none", "method": "Plane-wave PAW DFT in VASP 6.6.1, with the potentials In_d, Ga_d_GW, Zn, O and H, at 450 eV, in a periodic amorphous cell of about 72 metal atoms, made self-consistent at the one k-point (¼, ¼, ¼). Each run begins with a rough one in PBEsol, which in a charged cell gives a BRMIX warning, as it starts from neutral atoms. Every run is a single point at a structure that r²SCAN relaxed in our DFT code, in a cell that a learned potential had quenched. The O K edge is the absorption of X-rays by one O's 1s electron, in the dipole approximation, as the mean of three polarisations. The cell is made self-consistent, without spin, with a whole 1s electron or half of one taken from that O and from the cell, in the meta-GGA r²SCAN or LAK. With that density held, the empty levels are found at four special k-points. A line's energy is its level, plus the cost in total energy of the whole hole in the same functional, plus one constant for each method, which puts crystalline ZnO's highest peak at 537.6 eV, the median of seven published spectra, which span 1.1 eV. Lines are Gaussians, 1 eV wide at half height, and there are no vibrations or excitations of a second electron. Everything is for 528 to 548 eV. The edge is where the cross-section first reaches 0.25 Mb, the mean energy is weighted by it, and a peak is a maximum that stands out by 3% of the highest. An initial-state shift is the depth of r²SCAN's 1s level with no hole, less the mean in the perfect cell. The O were drawn at random. In, Ga and Zn count as bonded to O within 2.65, 2.35 and 2.5 Å, and to H within 2.45, 2.2 and 2.25, and H to O within 1.3.", "film's_making": "The film is modelled by 8 cubic, periodic and stoichiometric cells of 154 atoms, with no surface and no hydrogen of their own. A learned potential cooled each from a melt, at 10 K/ps from 1,900 to 700 K, at no pressure. r²SCAN relaxed the cells to zero pressure, though a cube keeps a shear stress of about 1 GPa, and aged them: it put a vacancy (neutral, and +2) or a proton at each O, or a hydride beside each metal atom, relaxed, undid that and relaxed again, and kept any form that was over 0.04 eV lower with no O–O or metal–metal bond. A wider search can still find lower ones. A sputtered or ALD film isn't made so, and its structure may differ.", "known_errors": "At three sites in r²SCAN with a whole hole, a 3×3×3 mesh in place of the four k-points changed the cross-section by 1% on average, and moved the edge and peaks by at most 0.1 eV, though a faint peak can come or go. No larger cell was tried, and no second code has repeated a spectrum.", "lab_check": "Six measured peaks of crystalline β-Ga₂O₃, In₂O₃ and Mg(OH)₂ were compared with our nearest ones. On the scale that we had fixed beforehand, from the highest peaks of ZnO and MgO, r²SCAN's with a whole hole were 1.0 eV off on average, or 30% of the peaks' spacing, which misses our bar of 15%. That matched different peaks of MgO, so after seeing the spectra we set the scale here on ZnO alone. On it the miss is 0.5 eV (15%) with a whole hole in either functional, which is no fresh test. Half a hole does as well on the oxides, but gives no separate first peak in the hydroxide. The heights weren't checked, and we found no measured spectrum of a film like these or of a defect.", "series": "O K edges: perfect cells of amorphous In–Ga–Zn oxide (In:Ga:Zn = 1:3:6)", "cell": {"name": "cell 5", "atoms": "In7 Ga21 Zn42 O84", "side_Å": 12.36, "film's_density_g/cm³": 5.44}, "atoms": [{"O": "atom 144", "neighbours_(and_how_many_O_each_metal_has)": "Zn at 1.89 Å (3 O), Zn at 1.99 Å (5 O), Zn at 2.00 Å (4 O), In at 2.23 Å (5 O)", "initial-state_shift_in_r²SCAN_eV": 0.11, "cross-section_in_Mb_at_every_0.5_eV_from_528_eV": {"r²SCAN, whole hole": "0.00 0.00 0.00 0.00 0.00 0.00 0.02 0.09 0.31 0.65 0.77 0.75 0.73 0.80 0.89 0.94 0.88 0.75 0.69 0.70 0.73 0.81 0.79 0.67 0.60 0.53 0.51 0.51 0.47 0.41 0.37 0.35 0.33 0.31 0.30 0.31 0.29 0.28 0.31 0.36 0.39"}, "peaks_in_eV_(and_Mb)": {"r²SCAN, whole hole": "533.0 (0.77), 535.5 (0.94), 538.7 (0.83)", "r²SCAN, half a hole": "533.2 (0.73), 535.5 (1.00), 538.4 (1.04)", "LAK, whole hole": "532.8 (0.73), 535.5 (0.91), 538.6 (0.80)"}, "edge_eV": {"r²SCAN, whole hole": 531.9, "r²SCAN, half a hole": 531.66, "LAK, whole hole": 531.76}, "mean_energy_eV": {"r²SCAN, whole hole": 538.49, "r²SCAN, half a hole": 538.72, "LAK, whole hole": 538.44}}, {"O": "atom 98", "neighbours_(and_how_many_O_each_metal_has)": "Ga at 1.83 Å (4 O), Ga at 1.89 Å (4 O), In at 2.25 Å (6 O)", "initial-state_shift_in_r²SCAN_eV": 0.23, "cross-section_in_Mb_at_every_0.5_eV_from_528_eV": {"r²SCAN, whole hole": "0.00 0.00 0.00 0.00 0.00 0.00 0.01 0.03 0.10 0.24 0.48 0.83 1.13 1.17 1.02 0.91 0.91 0.88 0.82 0.77 0.75 0.73 0.72 0.66 0.59 0.48 0.41 0.40 0.40 0.39 0.40 0.35 0.31 0.30 0.34 0.37 0.35 0.33 0.33 0.31 0.32"}, "peaks_in_eV_(and_Mb)": {"r²SCAN, whole hole": "534.3 (1.19), 545.5 (0.37)", "r²SCAN, half a hole": "534.5 (1.05), 536.6 (1.07), 545.1 (0.42)", "LAK, whole hole": "534.3 (1.20), 545.5 (0.36)"}, "edge_eV": {"r²SCAN, whole hole": 532.52, "r²SCAN, half a hole": 532.58, "LAK, whole hole": 532.48}, "mean_energy_eV": {"r²SCAN, whole hole": 538.54, "r²SCAN, half a hole": 538.89, "LAK, whole hole": 538.5}}, {"O": "atom 108", "neighbours_(and_how_many_O_each_metal_has)": "Ga at 1.89 Å (4 O), Zn at 1.93 Å (4 O), In at 2.07 Å (6 O)", "initial-state_shift_in_r²SCAN_eV": 0.11, "cross-section_in_Mb_at_every_0.5_eV_from_528_eV": {"r²SCAN, whole hole": "0.00 0.00 0.00 0.00 0.00 0.01 0.03 0.10 0.24 0.46 0.73 0.92 0.92 0.88 0.88 0.93 0.95 0.78 0.63 0.64 0.72 0.71 0.60 0.52 0.52 0.54 0.56 0.56 0.51 0.42 0.34 0.29 0.30 0.33 0.33 0.33 0.37 0.40 0.43 0.43 0.42"}, "peaks_in_eV_(and_Mb)": {"r²SCAN, whole hole": "533.7 (0.93), 535.8 (0.96), 538.2 (0.73), 541.3 (0.56)", "r²SCAN, half a hole": "535.8 (1.11), 538.1 (0.90), 541.2 (0.72)", "LAK, whole hole": "533.7 (0.91), 535.7 (0.92), 538.1 (0.68), 541.3 (0.54)"}, "edge_eV": {"r²SCAN, whole hole": 532.02, "r²SCAN, half a hole": 531.85, "LAK, whole hole": 531.97}, "mean_energy_eV": {"r²SCAN, whole hole": 538.64, "r²SCAN, half a hole": 538.88, "LAK, whole hole": 538.61}}, {"O": "atom 82", "neighbours_(and_how_many_O_each_metal_has)": "Zn at 1.97 Å (4 O), Ga at 2.02 Å (5 O), Zn at 2.10 Å (5 O), In at 2.16 Å (6 O)", "initial-state_shift_in_r²SCAN_eV": -0.34, "cross-section_in_Mb_at_every_0.5_eV_from_528_eV": {"r²SCAN, whole hole": "0.00 0.00 0.00 0.00 0.00 0.01 0.05 0.17 0.38 0.60 0.80 0.82 0.85 0.94 0.85 0.71 0.66 0.67 0.65 0.58 0.58 0.71 0.78 0.73 0.69 0.66 0.60 0.57 0.56 0.55 0.53 0.48 0.43 0.44 0.45 0.40 0.34 0.29 0.26 0.25 0.26"}, "peaks_in_eV_(and_Mb)": {"r²SCAN, whole hole": "534.5 (0.94), 538.9 (0.78)", "r²SCAN, half a hole": "534.5 (1.00), 539.9 (0.90)", "LAK, whole hole": "534.3 (0.88), 538.9 (0.76)"}, "edge_eV": {"r²SCAN, whole hole": 531.72, "r²SCAN, half a hole": 531.54, "LAK, whole hole": 531.64}, "mean_energy_eV": {"r²SCAN, whole hole": 538.67, "r²SCAN, half a hole": 538.94, "LAK, whole hole": 538.65}}, {"O": "atom 152", "neighbours_(and_how_many_O_each_metal_has)": "Ga at 1.84 Å (4 O), Ga at 1.89 Å (4 O), Zn at 2.01 Å (5 O)", "initial-state_shift_in_r²SCAN_eV": 0.18, "cross-section_in_Mb_at_every_0.5_eV_from_528_eV": {"r²SCAN, whole hole": "0.00 0.00 0.00 0.00 0.00 0.00 0.02 0.07 0.17 0.36 0.54 0.68 0.84 0.85 0.84 0.85 0.91 0.92 0.91 1.06 1.13 0.97 0.73 0.57 0.49 0.46 0.44 0.46 0.50 0.48 0.39 0.33 0.30 0.29 0.29 0.28 0.29 0.30 0.30 0.32 0.33"}, "peaks_in_eV_(and_Mb)": {"r²SCAN, whole hole": "537.9 (1.13), 542.1 (0.50)", "r²SCAN, half a hole": "538.0 (1.41), 541.9 (0.67)", "LAK, whole hole": "536.2 (0.92), 537.9 (1.10), 542.2 (0.47)"}, "edge_eV": {"r²SCAN, whole hole": 532.24, "r²SCAN, half a hole": 532.17, "LAK, whole hole": 532.19}, "mean_energy_eV": {"r²SCAN, whole hole": 538.56, "r²SCAN, half a hole": 538.97, "LAK, whole hole": 538.54}}, {"O": "atom 136", "neighbours_(and_how_many_O_each_metal_has)": "Zn at 1.96 Å (4 O), Zn at 2.00 Å (4 O), Zn at 2.05 Å (4 O), Zn at 2.19 Å (4 O), In at 2.60 Å (6 O)", "initial-state_shift_in_r²SCAN_eV": 0.4, "cross-section_in_Mb_at_every_0.5_eV_from_528_eV": {"r²SCAN, whole hole": "0.00 0.00 0.00 0.00 0.00 0.00 0.02 0.07 0.22 0.54 0.90 1.07 1.09 1.17 1.14 0.98 0.91 0.84 0.77 0.71 0.53 0.39 0.43 0.51 0.52 0.49 0.45 0.40 0.37 0.35 0.34 0.32 0.32 0.34 0.34 0.35 0.36 0.37 0.38 0.40 0.38"}, "peaks_in_eV_(and_Mb)": {"r²SCAN, whole hole": "534.7 (1.18), 539.9 (0.53)", "r²SCAN, half a hole": "534.9 (1.31), 537.0 (1.08), 539.6 (0.70)", "LAK, whole hole": "534.5 (1.15), 539.9 (0.51)"}, "edge_eV": {"r²SCAN, whole hole": 532.06, "r²SCAN, half a hole": 531.89, "LAK, whole hole": 531.99}, "mean_energy_eV": {"r²SCAN, whole hole": 538.25, "r²SCAN, half a hole": 538.42, "LAK, whole hole": 538.18}}, {"O": "atom 149", "neighbours_(and_how_many_O_each_metal_has)": "Ga at 1.92 Å (5 O), Zn at 1.97 Å (5 O), Zn at 1.98 Å (4 O), Zn at 2.08 Å (4 O)", "initial-state_shift_in_r²SCAN_eV": -0.11, "cross-section_in_Mb_at_every_0.5_eV_from_528_eV": {"r²SCAN, whole hole": "0.00 0.00 0.00 0.00 0.00 0.00 0.01 0.06 0.14 0.28 0.46 0.70 0.99 1.10 0.96 0.77 0.70 0.64 0.66 0.84 1.01 0.99 0.84 0.71 0.71 0.74 0.72 0.69 0.61 0.51 0.45 0.41 0.36 0.31 0.27 0.24 0.21 0.21 0.24 0.30 0.34"}, "peaks_in_eV_(and_Mb)": {"r²SCAN, whole hole": "534.4 (1.10), 538.2 (1.02), 540.5 (0.74)", "r²SCAN, half a hole": "534.5 (1.05), 538.4 (1.10), 541.0 (0.98)", "LAK, whole hole": "534.3 (1.06), 538.2 (1.00), 540.4 (0.70)"}, "edge_eV": {"r²SCAN, whole hole": 532.41, "r²SCAN, half a hole": 532.3, "LAK, whole hole": 532.37}, "mean_energy_eV": {"r²SCAN, whole hole": 538.7, "r²SCAN, half a hole": 539.1, "LAK, whole hole": 538.69}}, {"O": "atom 112", "neighbours_(and_how_many_O_each_metal_has)": "Ga at 1.86 Å (4 O), Ga at 1.88 Å (4 O), Zn at 1.90 Å (4 O)", "initial-state_shift_in_r²SCAN_eV": 0.47, "cross-section_in_Mb_at_every_0.5_eV_from_528_eV": {"r²SCAN, whole hole": "0.00 0.00 0.00 0.00 0.00 0.00 0.00 0.02 0.06 0.15 0.33 0.59 0.83 1.06 1.20 1.18 1.13 1.14 1.10 0.94 0.82 0.71 0.58 0.51 0.48 0.47 0.47 0.45 0.43 0.40 0.34 0.31 0.31 0.33 0.37 0.37 0.36 0.38 0.38 0.32 0.28"}, "peaks_in_eV_(and_Mb)": {"r²SCAN, whole hole": "535.1 (1.21), 546.7 (0.39)", "r²SCAN, half a hole": "536.8 (1.39), 546.3 (0.47)", "LAK, whole hole": "535.1 (1.18), 546.8 (0.38)"}, "edge_eV": {"r²SCAN, whole hole": 532.81, "r²SCAN, half a hole": 532.77, "LAK, whole hole": 532.76}, "mean_energy_eV": {"r²SCAN, whole hole": 538.67, "r²SCAN, half a hole": 539.08, "LAK, whole hole": 538.63}}], "mean_spectrum_of_those_atoms": {"cross-section_in_Mb_at_every_0.5_eV_from_528_eV": {"r²SCAN, whole hole": "0.00 0.00 0.00 0.00 0.00 0.00 0.02 0.07 0.20 0.41 0.63 0.79 0.92 1.00 0.97 0.91 0.88 0.83 0.78 0.78 0.78 0.75 0.69 0.61 0.58 0.54 0.52 0.50 0.48 0.44 0.40 0.35 0.33 0.33 0.34 0.33 0.32 0.32 0.33 0.34 0.34", "r²SCAN, half a hole": "0.00 0.00 0.00 0.00 0.00 0.02 0.05 0.13 0.25 0.41 0.55 0.67 0.82 0.95 0.98 0.98 0.98 0.95 0.95 0.96 0.97 0.95 0.87 0.81 0.76 0.71 0.69 0.67 0.62 0.56 0.50 0.45 0.42 0.41 0.41 0.39 0.38 0.38 0.38 0.38 0.37", "LAK, whole hole": "0.00 0.00 0.00 0.00 0.00 0.01 0.03 0.09 0.23 0.43 0.63 0.79 0.92 0.96 0.93 0.88 0.85 0.79 0.74 0.74 0.75 0.72 0.66 0.59 0.55 0.53 0.50 0.49 0.46 0.43 0.38 0.35 0.32 0.32 0.33 0.33 0.32 0.31 0.32 0.33 0.33"}, "peaks_in_eV_(and_Mb)": {"r²SCAN, whole hole": "534.6 (1.00)", "r²SCAN, half a hole": "535.7 (0.98)", "LAK, whole hole": "534.5 (0.96)"}, "edge_eV": {"r²SCAN, whole hole": 532.13, "r²SCAN, half a hole": 532.0, "LAK, whole hole": 532.05}, "mean_energy_eV": {"r²SCAN, whole hole": 538.57, "r²SCAN, half a hole": 538.88, "LAK, whole hole": 538.53}}, "run_times": ["r²SCAN ground state, with core levels and field gradients, in VASP (154 atoms): 549 s on 16 vCPUs (AMD EPYC).", "r²SCAN single point with a core hole, and its absorption at that density, in VASP, 8 runs (154 atoms): 753 to 2,954 s each on 16 vCPUs (AMD EPYC, Intel Xeon).", "r²SCAN single point with half a core hole, and its absorption at that density, in VASP, 8 runs (154 atoms): 757 to 1,738 s each on 16 vCPUs (AMD EPYC, Intel Xeon).", "LAK single point with a core hole, and its absorption at that density, in VASP, 8 runs (154 atoms): 1,405 to 2,839 s each on 16 vCPUs (AMD EPYC, Intel Xeon).", "LAK ground state, with core levels and field gradients, in VASP (154 atoms): 423 s on 16 vCPUs (AMD EPYC)."]}